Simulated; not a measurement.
{"formula": "Tl3CrSe3", "space_group": "P2_1/m", "property": "band gap", "method": {"name": "HSE06, without phonons or spin–orbit coupling", "program": "dft", "known_error": "In our tests on 44 magnetic insulators of 3d metals, HSE06 missed the measured gap, mostly an edge of absorption, by 0.7 eV on average, and was usually too wide."}, "notes": ["Whether the gap is direct is judged in the zone of the magnetic cell, which is twice as large as the crystal's primitive cell and folds its bands.", "Spin–orbit coupling, which is left out, may narrow or close this gap.", "In our tests on 202 insulators with thallium, it took 0.15 eV off the gap in the median, and up to 1.0.", "HSE06 can open a false gap in a magnetic chalcogenide, pnictide or intermetallic compound of V, Cr, Fe, Co or Ni that is really a metal, or make a real gap far too wide: in one of our tests three times the measured one.", "HSE06 with spin–orbit coupling isn't set up here for magnets.", "The remaining notes are on the crystal's structure and ground state.", "The ground state's band edges weren't searched for again with spin–orbit coupling, so its gap with that may be too wide. The ground state's two gaps alone don't show whether spin–orbit coupling has inverted the bands.", "r²SCAN+rVV10 can choose the wrong magnetic order, or give one to a crystal that really has none."], "caution": "The crystal's structure or ground state is in some doubt; see the notes after the results.", "values": {"band_gap_eV": 0.34, "gap_type": "indirect", "least_direct_gap_eV": 0.81, "band_gap_with_spin_orbit_eV": null}, "structure": {"cell": {"a": 8.392, "b": 3.893, "c": 11.372, "beta": 88.59}, "sites": [["Tl", "2e", 0.1104, 0.25, 0.153], ["Tl", "2e", 0.141, 0.25, 0.6286], ["Tl", "2e", 0.666, 0.25, 0.6167], ["Cr", "2e", 0.6114, 0.25, 0.1137], ["Se", "2e", 0.1818, 0.25, 0.8936], ["Se", "2e", 0.5885, 0.25, 0.8932], ["Se", "2e", 0.5956, 0.25, 0.3415]], "relaxed_in": "r²SCAN+rVV10", "starting_structure": "a calculated one from the Alexandria database"}, "ground_state": {"method": "r²SCAN+rVV10", "program": "dft", "energy_above_hull_meV_per_atom": 18, "band_gap_eV": 0.19, "band_gap_with_spin_orbit_eV": 0.1, "magnetic_order": "antiferromagnetic"}, "notes_on_the_results": {"notes": ["The remaining notes are on the crystal's structure and ground state.", "Calculated moments can open a gap as narrow as this crystal's in one that is really a metal, as r²SCAN's do in TaSe₂, though a real gap may also be wider."]}, "run_times": {"this_property": ["HSE06 single point with band energies, 3 runs (28 atoms, 10 k-points, spin-polarised): from 1.7 min (bands at 8 k-points) to 2.7 min (bands at 10 k-points) on 32 vCPUs (AMD EPYC), summing to 6.5 min.", "PBEsol+U single point (28 atoms, 6 k-points, spin-polarised): 8 s on 16 vCPUs (AMD EPYC).", "PBEsol+U single point, 5 runs (28 atoms, 6 k-points, spin-polarised): 19 to 35 s each on 4 vCPUs, summing to 1.9 min.", "PBEsol+U search for the lowest filling of the orbitals (28 atoms, 6 k-points, spin-polarised, light settings): 24 s on 4 vCPUs (Intel Xeon 6975P-C).", "HSE06 single point with band energies (28 atoms, 10 k-points, bands at 8 k-points, spin-polarised): 15 min on 32 vCPUs (AMD EPYC).", "Together these used 12 vCPU-hours."]}}